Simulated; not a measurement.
{"formula": "Cu3Ga3Te4Se2", "space_group": "C2", "property": "electric field gradients and quadrupole couplings", "method": {"name": "r²SCAN+rVV10", "program": "dft", "known_error": "In our tests on 74 crystals, 83 quadrupole couplings of various elements lay typically 10% from the measured ones, and within 25% four times in five, though small ones can be far off."}, "notes": ["The gradients are for atoms at rest. Vzz is the tensor's principal value of largest size. A coupling is the size of eQVzz/h, for the isotope's tabulated quadrupole moment Q (Stone, IAEA, INDC(NDS)-0833, 2021). A site's number counts its element's sites in the structure's order.", "Spin–orbit coupling is left out, which can move the gradients at and beside Te. In our tests it moved some heavy elements' by next to nothing, and Bi's in Bi₂Se₃ by over half.", "The remaining notes are on the crystal's structure and ground state.", "r²SCAN+rVV10 puts Cu's and Ag's filled d levels too high, so such a compound's gap is typically 0.6 to 1.1 eV too narrow, and can close.", "With spin–orbit coupling a gap in r²SCAN+rVV10 is usually too narrow, so it needn't be nearer the real one than the gap without."], "caution": "Some of these results are doubtful; see the notes after them.", "structure": {"cell": {"a": 35.382, "b": 5.875, "c": 5.86, "beta": 99.27}, "sites": [["Cu", "4c", 0.0363, 0, 0.2854], ["Cu", "4c", 0.1253, 0.5145, 0.3844], ["Cu", "4c", 0.2057, 0.5201, 0.9399], ["Ga", "4c", 0.0385, 0.498, 0.7887], ["Ga", "4c", 0.1246, 0.9961, 0.865], ["Ga", "4c", 0.2066, 0.9907, 0.4686], ["Te", "4c", 0.0812, 0.2501, 0.5629], ["Te", "4c", 0.0811, 0.7529, 0.0913], ["Te", "4c", 0.1663, 0.2633, 0.1652], ["Te", "4c", 0.2499, 0.2538, 0.7637], ["Se", "2a", 0, 0.2501, 0], ["Se", "2b", 0, 0.7478, 0.5], ["Se", "4c", 0.1649, 0.7494, 0.6637]], "relaxed_in": "r²SCAN+rVV10", "starting_structure": "a calculated one from the Materials Project"}, "values": {"sites": {"Cu1": {"Vzz_1e21_V_per_m2": 0.99, "asymmetry": 0.73, "Vzz_axis": "along a", "isotope": "63Cu", "quadrupole_coupling_size_MHz": 5.25, "highest_NQR_line_MHz": 2.85}, "Cu2": {"Vzz_1e21_V_per_m2": 0.48, "asymmetry": 0.71, "Vzz_axis": "at 85° to its shortest bond (to Se)", "isotope": "63Cu", "quadrupole_coupling_size_MHz": 2.55, "highest_NQR_line_MHz": 1.38}, "Cu3": {"Vzz_1e21_V_per_m2": 0.9, "asymmetry": 0.87, "Vzz_axis": "at 90° to its shortest bond (to Se)", "isotope": "63Cu", "quadrupole_coupling_size_MHz": 4.77, "highest_NQR_line_MHz": 2.67}, "Ga1": {"Vzz_1e21_V_per_m2": -1.38, "asymmetry": 0.44, "isotope": "69Ga", "quadrupole_coupling_size_MHz": 5.7, "highest_NQR_line_MHz": 2.94}, "Ga2": {"Vzz_1e21_V_per_m2": 0.97, "asymmetry": 0.09, "isotope": "69Ga", "quadrupole_coupling_size_MHz": 4.0, "highest_NQR_line_MHz": 2.0}, "Ga3": {"Vzz_1e21_V_per_m2": 0.7, "asymmetry": 0.5, "isotope": "69Ga", "quadrupole_coupling_size_MHz": 2.89, "highest_NQR_line_MHz": 1.51}, "Te1": {"Vzz_1e21_V_per_m2": -26.1, "asymmetry": 0.9}, "Te2": {"Vzz_1e21_V_per_m2": -28.0, "asymmetry": 0.73}, "Te3": {"Vzz_1e21_V_per_m2": -27.9, "asymmetry": 0.62}, "Te4": {"Vzz_1e21_V_per_m2": -27.0, "asymmetry": 0.81}, "Se1": {"Vzz_1e21_V_per_m2": -18.2, "asymmetry": 0.57}, "Se2": {"Vzz_1e21_V_per_m2": -17.6, "asymmetry": 0.58}, "Se3": {"Vzz_1e21_V_per_m2": -15.9, "asymmetry": 0.81}}}, "ground_state": {"method": "r²SCAN+rVV10", "program": "dft", "energy_above_hull_meV_per_atom": 17, "magnetic_order": "none"}, "notes_on_the_results": {"notes": ["By Löwdin's projections, Cu1's d orbitals hold 9.83 electrons, and dxy + dx²−y² − (dxz + dyz)/2 − dz² is 0.00, with z along the axis of Vzz; Cu2's d orbitals hold 9.83 electrons, and dxy + dx²−y² − (dxz + dyz)/2 − dz² is 0.00, with z along the axis of Vzz; Cu3's d orbitals hold 9.83 electrons, and dxy + dx²−y² − (dxz + dyz)/2 − dz² is 0.00, with z along the axis of Vzz. These counts move charge from anions to cations, so they compare only between sites with like neighbours, and to about 0.03 electron. A positive imbalance makes Vzz more positive, but uneven p orbitals, which aren't counted, often outweigh it.", "Where the asymmetry is near 1, Vzz's sign and axis say little.", "The remaining notes are on the crystal's structure and ground state.", "The ground state's band edges weren't searched for again with spin–orbit coupling, so its gap with that may be too wide."]}, "run_times": {"this_property": ["r²SCAN+rVV10 single point with electric field gradients (24 atoms, 80 k-points): 60 s on 16 vCPUs (AMD EPYC).", "r²SCAN+rVV10 single point (24 atoms, 80 k-points): 90 s on 16 vCPUs (AMD EPYC).", "Together these used 40 vCPU-minutes."]}}